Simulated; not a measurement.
{"formula": "Sr5As2OSe", "space_group": "Cmc2_1", "property": "lattice thermal conductivity", "of": {"temperature_K": 600}, "method": {"name": "the phonons' Boltzmann equation with three-phonon, four-phonon and isotope scattering, and wave-like tunnelling between branches, on forces from r²SCAN+rVV10", "program": "The DFT code, phono3py 4.13 and FourPhonon 1.3, with our own scripts for the force constants", "known_error": "In our test of r²SCAN near 300 K on 7 crystals with such strongly damped phonons, it was typically a factor of 1.4 from the measured value, and mostly too low."}, "notes": ["The crystal is taken as perfectly ordered, and any mixing of its elements on one kind of site, as in a solid solution, would usually lower the conductivity, and greatly if their masses differ widely.", "The conductivity is a mean over directions, for the perfect lattice as it is at 0 K, whether or not that survives to this temperature.", "The force constants were fitted to the forces in 78 randomly displaced supercells, with Born charges found by perturbation theory with r²SCAN.", "The strongest bonds set the cubic forces' share, which says little of a loosely held atom.", "The carriers' medians are weighted by the heat that each mode carries, and that of the free path needn't be the product of the other two. These medians follow whichever modes still carry the heat, so more scattering can raise them.", "Branches are counted from the lowest at each wavevector.", "The phonons' mesh has 390 wavevectors, and a listed mode's share of the heat is that of all its equivalent wavevectors together. The modes nearest Γ also stand for the longer waves that the mesh misses, so their shares, and those of the lowest frequencies, depend on the mesh.", "Tunnelling between branches is in the conductivity, and is left out of the shares of the heat and of the medians.", "An element's sites are numbered in the order in which the structure lists them.", "Wavevectors q are in the reciprocal axes of the conventional cell.", "The remaining notes are on the crystal's structure and ground state.", "The gap in r²SCAN+rVV10 is typically 20 to 30% too narrow, by our tests."], "caution": "Some of these results are doubtful; see the notes after them.", "structure": {"cell": {"a": 4.488, "b": 17.719, "c": 12.851}, "sites": [["Sr", "4a", 0, 0.0185, 0], ["Sr", "4a", 0, 0.1431, 0.2419], ["Sr", "4a", 0, 0.1611, 0.6039], ["Sr", "4a", 0, 0.2162, 0.9247], ["Sr", "4a", 0, 0.4839, 0.2305], ["As", "4a", 0, 0.3572, 0.568], ["As", "4a", 0, 0.3953, 0.9257], ["O", "4a", 0, 0.0269, 0.6698], ["Se", "4a", 0, 0.3125, 0.2622]], "relaxed_in": "r²SCAN+rVV10", "starting_structure": "a calculated one from the Alexandria database"}, "values": {"conductivity_W_per_m_K": 0.78, "conductivity_by_axis_W_per_m_K": {"a": 1.1, "b": 0.62, "c": 0.58}, "isotopically_pure_conductivity_W_per_m_K": 0.78, "conductivity_in_100_nm_grains_W_per_m_K": 0.71, "conductivity_by_axis_within_one_100_nm_grain_W_per_m_K": {"a": 1.0, "b": 0.57, "c": 0.54}, "frequency_below_which_heat_is_carried_in_100_nm_grains_cm-1": {"50%": 47, "90%": 170}, "percent_of_heat_by_the_lowest_three_branches_in_100_nm_grains": 43, "lattice_thermal_diffusivity_mm2_per_s": 0.54, "isochoric_heat_capacity_MJ_per_m3_K": 1.44, "heat_carriers": {"median_free_path_nm": 5.4, "median_speed_km_per_s": 1.8, "median_lifetime_ps": 2.7, "percent_of_heat_capacity_that_carries_half_the_heat": 1.2}, "frequency_below_which_heat_is_carried_cm-1": {"50%": 41, "90%": 147}, "percent_of_heat_by_frequency_cm-1": {"0 to 25": 28, "25 to 50": 30, "50 to 75": 16, "75 to 100": 8, "100 to 125": 5, "125 to 150": 3, "150 to 175": 1, "175 to 200": 3, "200 to 225": 1, "over 225": 5}, "percent_of_heat_by_branch": {"1": 18, "2": 18, "3": 11, "4": 12, "5": 4, "6": 3, "7 to 54": 33}, "modes_that_carry_the_most_heat": [{"branch": 1, "at": "q = (1/13, 0, 0)", "equivalent_wavevectors": 2, "frequency_cm-1": 15, "speed_km_per_s": 2.6, "lifetime_ps": 30, "percent_of_heat": 3.1}, {"branch": 2, "at": "q = (0, 1/3, 0)", "equivalent_wavevectors": 2, "frequency_cm-1": 16, "speed_km_per_s": 2.5, "lifetime_ps": 26, "percent_of_heat": 3.0}, {"branch": 4, "at": "q = (1/13, 1/3, 1/5)", "equivalent_wavevectors": 8, "frequency_cm-1": 41, "speed_km_per_s": 3.6, "lifetime_ps": 4.0, "percent_of_heat": 2.5}, {"branch": 4, "at": "q = (1/13, 1/3, 0)", "equivalent_wavevectors": 4, "frequency_cm-1": 36, "speed_km_per_s": 4.0, "lifetime_ps": 5.2, "percent_of_heat": 2.3}, {"branch": 2, "at": "q = (1/13, 0, 1/5)", "equivalent_wavevectors": 4, "frequency_cm-1": 17, "speed_km_per_s": 2.3, "lifetime_ps": 16, "percent_of_heat": 2.1}, {"branch": 4, "at": "q = (1/13, 0, 1/5)", "equivalent_wavevectors": 4, "frequency_cm-1": 35, "speed_km_per_s": 4.0, "lifetime_ps": 4.8, "percent_of_heat": 1.9}, {"branch": 3, "at": "q = (1/13, 0, 0)", "equivalent_wavevectors": 2, "frequency_cm-1": 25, "speed_km_per_s": 4.0, "lifetime_ps": 7.2, "percent_of_heat": 1.8}, {"branch": 2, "at": "q = (0, 1/3, 1/5)", "equivalent_wavevectors": 4, "frequency_cm-1": 22, "speed_km_per_s": 2.6, "lifetime_ps": 9.2, "percent_of_heat": 1.7}], "heat_capacity_weighted_anharmonic_linewidth_percent_of_frequency": 5.2, "cubic_forces_at_classical_thermal_displacements_percent_of_harmonic": 26, "four_phonon_percent_of_heat_carrying_phonons_scattering": 14, "tunnelling_percent_of_conductivity": 35}, "ground_state": {"method": "r²SCAN+rVV10", "program": "dft", "energy_above_hull_meV_per_atom": 86, "magnetic_order": "none"}, "notes_on_the_results": {"notes": ["The conductivity would be 13% higher without four-phonon scattering, and 1% lower in the relaxation-time approximation.", "Our own correction for the longest sound waves, which phono3py's mesh samples poorly, gives 8% of the conductivity.", "The grains' walls are taken to scatter every phonon. The conductivity in grains includes 0.28 W/(m K) of tunnelling, which was calculated again with the walls' scattering added to the modes' widths. The values by axis within one grain include tunnelling.", "Tunnelling isn't calculated again for the mean values without four-phonon scattering and with one isotope of each element, but is held at 0.27 W/(m K).", "By the fitted force constants, the lowest optical mode at Γ is 25 cm⁻¹, with 66% of its kinetic energy on Sr (31% on Sr5 and 13% on Sr1), 19% on Se and 13% on As (12% on As1); and the lowest mode of the waves that double the cell, at q = (0, 0, 1/2), is 22 cm⁻¹, moving the atoms mostly along b, with 65% of its kinetic energy on Sr (16% on Sr5 and 14% on Sr2), 19% on As (12% on As1) and 13% on Se. Under 40 cm⁻¹ the fit can be off by tens of cm⁻¹, and can hide a weak instability. A mode can be low because its atoms are heavy, so these shares needn't show which atom is held most loosely.", "At 600 K its phonons are strongly damped. Heat then also shifts their frequencies, which is left out, and can change the value by a third or more.", "A separate calculation of its harmonic spectrum, by frozen waves, found no imaginary mode at its own wavevectors."]}, "run_times": {"this_property": ["Drawing of randomly displaced supercells: 2 s on 4 vCPUs (AMD EPYC).", "r²SCAN+rVV10 single point, 82 runs: from 10 s (54 atoms, 4 k-points) to 87 s (90 atoms, 4 k-points) on 16 vCPUs, summing to 36 min.", "r²SCAN DFPT permittivity and Born charges with their ground state (18 atoms, 81 k-points, further k-points of its own for the field's response): 98 s on 16 vCPUs (AMD EPYC).", "phono3py and FourPhonon, phonon Boltzmann transport with three-phonon scattering and randomly sampled four-phonon processes, after a fit of force constants to given forces (18 atoms, 390 three-phonon q-points): 5.2 min on 16 vCPUs (AMD EPYC).", "Together these used 12 vCPU-hours."]}}